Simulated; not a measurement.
{"formula": "As2TeSe2", "space_group": "C2/m", "property": "point defect", "of": {"defect": "N on Te's site"}, "method": {"name": "HSE06 supercell at one k-point, with the atoms held where r²SCAN+rVV10 left them after a search in PBEsol, and corrected for its size", "program": "VASP 6.6.1, with our DFT code for the band gap and the permittivities, and pydefect 0.10.1 for the correction", "known_error": "Only two deep acceptors' levels were checked, which were 0.06 and 0.13 eV deeper than measured."}, "notes": ["Charges from +1 to −1 were calculated, in a supercell of 50 atoms whose images lie 9.5 Å apart. There, at one mean-value k-point, away from Γ, VASP relaxed nine defect structures with PBEsol, and then, with r²SCAN+rVV10, the best at each charge that the defect held. A relaxation stops, often at its first step in the second functional, once it is predicted to gain under 4 meV more in the first or 8 meV in the second, and that gain is counted. One that runs out of steps may have up to 50 meV left. The size correction (after Kumagai and Oba) uses a static permittivity of 16 to 173 by axis.", "Only the nearest neighbours are listed, so longer bonds may be left out.", "The remaining notes are on the crystal's structure and ground state.", "Without spin–orbit coupling, a narrow gap in r²SCAN+rVV10 of a compound of Sb, Te, Hg or Tl can be too wide as well as too narrow."], "caution": "Some of these results are doubtful; see the notes after them.", "values": {"host_band_gap_eV": 1.0}, "structure": {"cell": {"a": 14.327, "b": 3.842, "c": 9.507, "beta": 94.86}, "sites": [["As", "4i", 0.1178, 0, 0.4333], ["As", "4i", 0.2952, 0, 0.8632], ["Te", "4i", 0.4738, 0, 0.7213], ["Se", "4i", 0.1373, 0, 0.9653], ["Se", "4i", 0.2662, 0, 0.3298]], "relaxed_in": "r²SCAN+rVV10", "starting_structure": "a calculated one, made by putting other elements into a structure from the Materials Project or the Crystallography Open Database and relaxing it with the learned potential PET-OMat"}, "ground_state": {"method": "r²SCAN+rVV10", "program": "our DFT code", "energy_above_hull_meV_per_atom": 2, "magnetic_order": "none"}, "notes_on_the_results": {"notes": ["The perfect crystal gains by a distortion that a defect or a carrier set off in another calculation, so it is probably unstable at 0 K, and these numbers are for the undistorted form.", "VASP then ran HSE06 on three of the defect's structures and on the perfect cell, with the atoms held. Those are the states that were stable in r²SCAN or might become so, and the hybrid hasn't tested any other charge. The valence-band top is the perfect cell's highest level, moved by r²SCAN's step from its k-point to the true top, and the gap of 1.0 eV is HSE06's by our DFT code. These values leave out spin–orbit coupling, which narrows the ground state's gap by 0.06 eV.", "A carrier is widely spread in the hybrid. In so small a cell its exchange with itself and the size correction then make its level too deep, so that isn't settled. In our tests such acceptors came out 0.15 to 0.35 eV deeper than measured.", "A charge of +1 isn't counted, since its last carriers are probably the band's own, which only so small a cell holds near the defect.", "As the Fermi level rises through the gap, the defect's charge seems to go from +1 to 0, then −1. (+1/0) isn't settled, and came out 0.07 eV above the valence-band top and 0.93 eV below the conduction-band bottom. (0/−1) isn't settled, and came out 0.07 eV above the valence-band top and 0.92 eV below the conduction-band bottom.", "Counting from the valence-band top, the study from r²SCAN+rVV10's energies, in the same gap, has (0/−1) shallow, under 0.01 eV from the valence-band top by a hydrogen-like model.", "At a charge of −1, it has 3 As at 1.88 to 2.08 Å, where Te had 3 As at 2.69 to 2.99 Å, and lies 1.1 Å off the site. At a charge of 0, with one unpaired electron and 48% of the atoms' spin on six Se, one As and one N, it has 3 As at 1.89 to 2.03 Å, where Te had 3 As at 2.69 to 2.99 Å, and lies 1.1 Å off the site. At a charge of +1, it has 3 As at 1.89 to 2.02 Å, where Te had 3 As at 2.69 to 2.99 Å, and lies 1.2 Å off the site.", "At a charge of +1 and 0 a carrier has a wide orbital, which in so small a cell gains up to 0.10 eV too much by exchange with itself, so it may be bound that much less.", "At a charge of +1 at least one starting structure didn't settle, or rearranged the whole cell, and is left out."]}, "run_times": {"this_property": ["Our DFT code, r²SCAN single point, 2 runs (10 atoms): 8 s (40 k-points) and 13 s (144 k-points) on 4 vCPUs (AMD EPYC).", "Our DFT code, r²SCAN single point with band energies (10 atoms, 108 k-points, bands at 158 k-points): 12 s on 16 vCPUs (AMD EPYC).", "Our DFT code, r²SCAN single point with band energies, 4 runs (10 atoms): from 11 s (108 k-points, bands at 11 k-points) to 17 s (80 k-points, bands at 4 k-points) on 4 vCPUs (AMD EPYC), summing to 56 s.", "Our DFT code, HSE06 single point with band energies (10 atoms, 60 k-points, bands at 8 k-points): 3.5 min on 16 vCPUs (AMD EPYC).", "Our DFT code, r²SCAN DFPT Γ-point phonons, permittivity and Born charges with their ground state (10 atoms, 108 k-points, further k-points of its own for the field's response): 2.0 min on 16 vCPUs (AMD EPYC).", "Our DFT code, r²SCAN DFPT Γ-point phonons with their ground state (10 atoms, 432 k-points): 2.4 min on 16 vCPUs (AMD EPYC).", "pydefect, finite-size charge corrections, 10 runs: 2 to 4 s each on 4 vCPUs, summing to 29 s.", "Its runs, timed or not, include those on the perfect crystal, and the semilocal search for the defect's structures."]}}